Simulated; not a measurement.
{"molecule": "SnH3Br", "what": "The cross section and rate for the ionisation of bromotrihydridotin by electrons, with its polarisability, in the gas", "formula": "H3BrSn", "about": "Each species is calculated as one molecule in vacuum, in its lowest form found. Molecules are chosen to fill series, and some have never been made.", "series": ["The ions of MH3Br, in the gas", "The ions of SnBrX3, in the gas", "The ions of SnH3X, in the gas", "The ions of SnHₙBr, in the gas", "The ions of SnH₄₋ₙBrₙ, in the gas"], "method": {"structure": "The lowest form found of the neutral, a singlet, from starts that the learned potential OrbMol-v2 proposed. It was relaxed in ωB97X-D3(BJ), in PySCF.", "cross_section": "The binary-encounter-Bethe (BEB) model of Kim and Rudd (Phys. Rev. A 50, 3954), a formula with no fitted constant, on the binding and kinetic energies of Hartree–Fock orbitals from PySCF 2.15.1. Those are in def2-TZVP. The level with the largest share (94%) of the orbital that ωB97X-D3(BJ)'s ion lacks is moved to ωB97M-V's vertical ionisation energy, as is any that lies above that, and the others keep Hartree–Fock's energies, which are often too deep. The rates depend strongly on those levels, so they're rougher than the peak. It's the total over all the ions that a collision gives, but leaves out excitation followed by autoionisation. Orbitals of like energies are listed together. Atoms beyond Ne have that basis uncontracted, and SBKJC core potentials, after Huo and Kim (Chem. Phys. Lett. 319, 576). Ionisation from those cores is left out.", "on_G₀W₀'s_levels": "The same sum, on ωB97X-D3(BJ)'s orbitals in that basis, with their binding energies from PySCF's G₀W₀ (density-fitted, by analytic continuation), and with no level moved. Each estimates a band of the photoelectron spectrum, without spin–orbit coupling, though beyond about 20 eV a real band often breaks up into satellites. Levels that DFT puts deeper than 40 eV only keep DFT's energies, and are marked so. A level's make-up is Löwdin's, in the free atoms' orbitals.", "dipole_and_polarisability": "ωB97M-V without its VV10 term, in PySCF, with all electrons in x2c-TZVPPall and diffuse functions. The polarisability is the electronic part alone, from the dipole in small static fields."}, "checks_against_measurements": ["On 13 measured peak cross sections of main-group molecules (etchants, CO2 and halides of Si, Ga, Ge and Sn), BEB on Hartree–Fock's levels is off by a mean of 1.54 Å² (20.6%), and it misses the limits that were set beforehand (20% in values, 50% in their differences, and 85% of those with the right sign). Its mean signed error is -9.8%, and its largest is 3.71 Å². Its differences between related molecules are 38% off, and 10 of the 11 that are clearly not zero have the right sign. On those 13, BEB on G₀W₀'s levels is off by 22.7%, and misses the limits too. On 7 more (alcohols, oxides of nitrogen and C2H2), which are too few to judge, the two are off by 12.5% and 20.6%, or 16.1% and 19.5% with a rough value for SiMe4.", "The rates, and the cross sections away from the peak, aren't checked.", "On 240 measured photoelectron bands up to 20 eV, of 50 small closed-shell molecules with no metal (matched in order), G₀W₀ is off by a mean of 0.24 eV (1.6%) and at most 1.0 eV, which passes the limit of 3% that was set beforehand. On 58 measured first bands of closed shells, many with heavy atoms, G₀W₀ is off by a mean of 0.15 eV (1.3%) and at most 0.5 eV, which passes the limit of 3% that was set beforehand. Radicals' aren't checked.", "On 16 measured polarisabilities (of hydrides, halides, three metallocenes and OsO4), ωB97M-V is off by a mean of 0.31 Å³ (3.6%), which passes the limit of 6% that was set beforehand, as do its trends. It had no case like this one, so this counts as unchecked."], "vertical_ionisation_energy_eV": {"ωB97M-V": 10.36, "PBE0-D3(BJ)": 10.26, "r²SCAN-D4": 10.2, "B2GP-PLYP-D3(BJ)": 10.37, "CCSD(T)": 10.43}, "Hartree–Fock_orbitals_[binding_eV,kinetic_eV,electrons]": [[11.1, 17.5, 4, "moved to the ionisation energy"], [12.5, 16.3, 2], [13.2, 12.3, 4], [18.7, 9.1, 2], [27.6, 12.7, 2]], "BEB_cross_section_Å²": {"12 eV": 0.553, "15 eV": 2.15, "20 eV": 4.69, "30 eV": 7.67, "50 eV": 9.39, "70 eV": 9.33, "100 eV": 8.57, "200 eV": 6.25, "500 eV": 3.43, "1000 eV": 2.02}, "its_peak": {"eV": 58, "Å²": 9.46}, "BEB_rate_coefficient_for_Maxwellian_electrons_m³_per_s": {"kT = 2 eV": {"value": 3.2e-16, "with_the_methods'_highest_and_lowest_ionisation_energies": [3.1e-16, 3.5e-16]}, "kT = 3 eV": {"value": 2.6e-15, "with_the_methods'_highest_and_lowest_ionisation_energies": [2.6e-15, 2.8e-15]}, "kT = 5 eV": {"value": 1.7e-14, "with_the_methods'_highest_and_lowest_ionisation_energies": [1.6e-14, 1.7e-14]}, "kT = 10 eV": {"value": 7.8e-14, "with_the_methods'_highest_and_lowest_ionisation_energies": [7.8e-14, 8e-14]}}, "on_G₀W₀'s_levels": {"G₀W₀_levels_[binding_eV,kinetic_eV,electrons,make-up]": [[10.6, 17.7, 4, "87% Br 4p"], [12.1, 16.3, 2, "70% Br 4p"], [12.7, 12.4, 4, "51% H 1s, 35% Sn 5p"], [17.5, 9.2, 2, "49% Sn 5s, 37% H 1s"], [23.9, 12.9, 2, "87% Br 4s"]], "BEB_cross_section_Å²": {"12 eV": 0.422, "15 eV": 2.18, "20 eV": 4.83, "30 eV": 7.95, "50 eV": 9.71, "70 eV": 9.63, "100 eV": 8.84, "200 eV": 6.43, "500 eV": 3.53, "1000 eV": 2.08}, "its_peak": {"eV": 57, "Å²": 9.78}, "BEB_rate_coefficient_for_Maxwellian_electrons_m³_per_s": {"kT = 2 eV": 3e-16, "kT = 3 eV": 2.6e-15, "kT = 5 eV": 1.7e-14, "kT = 10 eV": 8.1e-14}, "agreement": "Its first level, at 10.64 eV, is 1% above ωB97M-V's vertical ionisation energy without its spin–orbit shift. Its peak is 3% above that on Hartree–Fock's levels, and its rate at kT = 3 eV is 1% below theirs."}, "in_ωB97M-V": {"dipole_moment_D": 2.27, "mean_polarisability_Å³": 9.37}, "atoms_in_ωB97X-D3(BJ)_Å": "Sn 0.000 0.000 0.000; H -0.185 -1.153 -1.228; H -1.460 0.771 0.380; H 0.759 -0.644 1.371; Br 1.508 1.737 -0.883", "run_times": ["ωB97X-D3(BJ) relaxations of a neutral species, with its vibrations, and its single points in four functionals and with spin–orbit coupling, and its ions at that structure, its Hartree–Fock orbitals and its dipole in small fields, in PySCF (5 atoms): 146 s on 4 vCPUs (AMD EPYC).", "ωB97X-D3(BJ) single points of a neutral and its cation, with the neutral's Hartree–Fock orbitals and G0W0 levels, in PySCF (5 atoms): 31 s on 4 vCPUs (Intel Xeon)."]}